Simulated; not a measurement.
{"formula": "HoPt2", "space_group": "Fd-3m", "property": "relaxed structure and ground state", "method": {"name": "revPBE", "program": "our DFT code", "in_general": "The crystal is relaxed with density functional theory in our DFT code, a plane-wave PAW code, using revPBE, a GGA functional, with spin. DFT starts from a learned potential's guess (PET-MAD or PET-OMat) where that lies near the starting structure, and from the starting structure too where the guess goes far. A few collinear magnetic orders are tried wherever a moment survives, and the relaxation keeps the starting symmetry unless such an order lowers it. All this is at 0 K, for perfectly ordered crystals, without zero-point energy, spin–orbit coupling, a Hubbard U or long-range dispersion forces.", "caveats": ["Holding 4f in the core can leave false steps in formation energy against La and Lu, which keep it in the valence. We haven't measured them in revPBE. A frozen 4f shell overstates the lanthanides' contraction. In our r²SCAN tests against measured cells, insulators' volumes were typically 2% too large with Pr or Nd and 1 to 2% too small with Dy to Tm, against 0.5% too large with Y, La or Lu.", "Our PAW files hold the 4f electrons of Ho in the core, as those of a trivalent ion, so its 4f moments and levels are left out unless a method treats that shell by name."]}, "notes": ["Ho is calculated as trivalent, with its 4f electrons held in the core, so their moment and levels are left out. Its PAW file is pslibrary's, regenerated by Quantum ESPRESSO 7.5's atomic code with an added f projector that was set by agreement with VASP.", "Holding 4f in the core can leave false steps in formation energy against La and Lu, which keep it in the valence. We haven't measured them in revPBE. A frozen 4f shell overstates the lanthanides' contraction. In our r²SCAN tests against measured cells, insulators' volumes were typically 2% too large with Pr or Nd and 1 to 2% too small with Dy to Tm, against 0.5% too large with Y, La or Lu."], "structure": {"origin_choice": 2, "cell": {"a": 7.71}, "sites": [["Ho", "8a", 0.125, 0.125, 0.125], ["Pt", "16d", 0.5, 0.5, 0.5]], "relaxed_in": "revPBE", "starting_structure": "a measured one from the Crystallography Open Database", "before_relaxation": {"space_group": "Fd-3m", "origin_choice": 2, "cell": {"a": 7.586}, "sites": [["Ho", "8a", 0.125, 0.125, 0.125], ["Pt", "16d", 0.5, 0.5, 0.5]]}}, "values": {"volume_Å3_per_atom": 19.09, "density_g_per_cm3": 16.09, "formation_energy_eV_per_atom": -1.095, "band_gap_eV": 0.0, "magnetic_order_without_4f_moments": "none"}, "measured": ["Measured at an unlisted temperature: a = 7.586 Å (Transactions of the Metallurgical Society of AIME 236, 1509, 1966; COD 1537883). The relaxed volume is 5.0% larger."], "notes_on_the_results": {"notes": ["Relaxed HoPt₂: space group Fd-3m, 6 atoms in the primitive cell, 19.09 Å³ per atom, 16.09 g/cm³", "Neighbours: Ho has 12 Pt at 3.20 Å and 4 Ho at 3.34 Å. Pt has 6 Pt at 2.73 Å and 6 Ho at 3.20 Å [icosahedron].", "Formation energy: −1.095 eV per atom, from hcp Ho (space group P6_3/mmc) and fcc Pt (space group Fm-3m).", "Magnetism: no moments. No lower state came from starting with parallel or opposed spins. Ho's 4f moment is left out, since its 4f electrons are held in the core.", "Band gap (revPBE): none, so it is a metal. The density of states at the Fermi level, averaged over about 0.1 eV, is 0.58 per eV per atom."]}, "run_times": {"this_calculation": ["The learned potential PET-OMat, first guess at the structure, which DFT may not use (6 atoms): 7 s on 4 vCPUs (AMD EPYC).", "Our DFT code, revPBE single point, 12 runs: from 3 s (6 atoms, 7×7×7 k-mesh, light settings) to 57 s (12 atoms, 216 k-points, spin-polarised, light settings) on 4 vCPUs (Intel Xeon), summing to 3.0 min.", "Our DFT code, revPBE relaxation (6 atoms, 7×7×7 k-mesh, 5 steps): 15 s on 4 vCPUs (Intel Xeon).", "Our DFT code, revPBE single point with band energies (6 atoms, 7×7×7 k-mesh, bands at 72 k-points): 6 s on 4 vCPUs (Intel Xeon).", "Together these used 14 vCPU-minutes."]}}